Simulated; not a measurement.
{"formula": "MoNiP", "space_group": "P-62m", "property": "phonon-limited electrical resistivity", "method": {"name": "Harmonic phonons and their coupling to the electrons by linear response in r²SCAN, without spin–orbit coupling, and then the Boltzmann equation, whose result our own script scales to the converged plasma energy", "program": "dft", "known_error": "In our tests it gave 0.35 to 1.6 times the measured resistivities of 37 compounds, and typically 0.85 times."}, "notes": ["The mesh of phonons stands for a supercell 11 Å wide. The electrons' smearing of 0.4 eV, with which the phonons were calculated, can hide a weak charge-density wave. For the sums over the Fermi surface, the phonons and their coupling were interpolated onto a much denser mesh.", "The resistivity that is given without an axis is the inverse of the conductivity's mean over directions, the mean free path is a mean too, and the plasma energy a root mean square.", "In our tests on 20 superconductors, λ in r²SCAN was typically 1.5 times the value inferred from experiment."], "caution": "Some of these results are doubtful; see the notes after them.", "values": {"resistivity_300K_microohm_cm": 95, "resistivity_by_axis_300K_microohm_cm": {"a": 95, "c": 96}, "resistivity_rise_300K_percent_per_K": 0.39, "resistivity_77K_microohm_cm": 11, "resistivity_of_8nm_wire_along_best_of_three_axes_300K_microohm_cm": 120, "current_weighted_mean_free_path_300K_nm": 2.5, "drude_lifetime_300K_fs": 7.1, "electronic_thermal_conductivity_by_wiedemann_franz_300K_W_per_m_K": 7.7, "plasma_energy_eV": 2.7, "plasma_energy_by_axis_eV": {"a": 2.7, "c": 2.7}, "root_mean_square_fermi_speed_1e6_m_per_s": 0.19, "states_of_both_spins_at_fermi_level_per_eV_per_atom": 0.96, "electron_phonon_coupling_lambda": 0.78, "transport_electron_phonon_coupling": 0.76, "phonon_energy_below_which_half_of_the_transport_coupling_lies_meV": 22, "phonon_energy_below_which_half_of_the_resistivity_at_77K_lies_meV": 19}, "structure": {"cell": {"a": 5.809, "c": 3.735}, "sites": [["Mo", "3f", 0.414, 0, 0], ["Ni", "3g", 0.7492, 0, 0.5], ["P", "1a", 0, 0, 0], ["P", "2d", "1/3", "2/3", 0.5]], "relaxed_in": "r²SCAN", "starting_structure": "a measured one from the Crystallography Open Database"}, "ground_state": {"method": "r²SCAN", "program": "dft", "energy_above_hull_meV_per_atom": 0, "magnetic_order": "none"}, "notes_on_the_results": {"notes": ["The density of states is averaged over much less than 0.1 eV, and a mean over that range differs from it.", "In μΩ cm, the resistivity is 1207 times the transport coupling, λ_tr, over the square of the plasma energy in eV, times 0.91 for how fully 300 K excites the phonons, and times 0.83 for the rest: the current favours the states that scatter least, and the bands change within kT of the Fermi level. The rise with temperature and the value at 77 K are by Ziman's formula, which at 77 K lay 10 to 80% above the full Boltzmann equation in our tests.", "The mean free path is so short that a real crystal's resistivity would begin to saturate, below the value given. The wire is a square one along the best of three directions at right angles, whose walls scatter every electron diffusely. Wires in other directions may differ: in our two tests on cubic metals, they gave up to 7% more in NiAl, and about twice as much in ReO₃.", "The mean free path isn't scaled to the converged plasma energy, and its convergence with the mesh for the Fermi surface wasn't checked. With an eighth of the points on the mesh for the Fermi surface, the resistivity comes out 3% higher, and changes by up to 4% along single directions, and the wire's differs by under 1%. The density of states on the mesh for the Fermi surface is 7% above the converged one, so λ is probably about as much too high. The figure that is given for the states at the Fermi level is the converged one, and not the mesh's. There were 2 runs, in which the phonons' mesh, the k-points and the Fermi surface's mesh stood for supercells of the following widths. At 11, 34 and 90 Å, the Fermi surface wasn't well resolved, and λ was 0.78. The run at 11, 34 and 134 Å gave this result. The phonons' own mesh wasn't refined. At q = (0, 0, 0.5) and q = (0.5, 0, 0.5) in the reciprocal axes of the cell that is given, where a distortion would double the primitive cell, the phonons are merely interpolated, so an instability there could be missed.", "The Fermi level lies on a narrow peak, where the density of states is 43% above its mean over about 0.2 eV either way. The smeared phonons don't feel that peak, and scattering would wash it out, so λ may be too high. Spin fluctuations are left out, and if they are strong here they would add to the resistivity.", "The remaining notes are on the crystal's structure and ground state.", "Learned potentials relaxed some other structures of this formula and put them higher, and DFT didn't calculate them, so one may still be lower."]}, "run_times": {"this_property": ["r²SCAN single point, 2 runs (9 atoms): 9 s (96 k-points) and 19 s (1,053 k-points) on 4 vCPUs (AMD EPYC).", "r²SCAN relaxation (9 atoms, 490 k-points, 2 steps): 18 s on 4 vCPUs (AMD EPYC).", "r²SCAN DFPT electron–phonon coupling with its ground state, Boltzmann resistivity and Eliashberg equations, 2 runs (9 atoms, 324 k-points, 12-point q-mesh): 53 min (6,144-point fine k- and q-mesh) and 53 min (20,736-point fine k- and q-mesh) on 60 vCPUs (Intel Xeon).", "Together these used 107 vCPU-hours."]}}